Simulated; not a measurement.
{"property": "core-level binding energies and their shifts (XPS)", "surface": "Ru(0001), with a quarter layer of O in hcp hollows (2×2)", "species": "CH2 (methylene), adsorbed whole. Its C is bonded to 3 Ru of the surface; 1 of its H is bonded to 1 Ru of the surface.", "structure_from": "r²SCAN+rVV10 in our DFT code relaxed it, after a search with a learned potential. It's the lowest structure found in which the adsorbate stays whole, and its reactions, which may lead lower, weren't searched for. In that functional it lies at -4.27 eV from the clean slab and the free adsorbate.", "series": ["Core levels after adsorption of CHx on Ru(0001), with a quarter layer of O in hcp hollows (2×2), changing the number of H", "Core levels after adsorption of CH2 on the metals, nitrides and oxides that meet in selective deposition, changing the surface", "Core levels after adsorption of CH2 on Ru(0001), changing how the surface is ended"], "slab": "The slab was cut from the bulk crystal, with 4 atomic layers. The lowest 2 are held at the bulk's places. Here its cell has 64 Ru, 4 O, C and 2 H in all, on 1.01 nm², which makes 0.99 of the added species per nm².", "definition": "A binding energy is the energy that takes one electron out of that atom's core shell, with the other electrons relaxed and the nuclei held, as in the main line of an X-ray photoelectron spectrum (XPS). It counts from the Fermi level. For a shift from a gas, the clean face's work function is added. A shift is this line less the other, so that a positive one is a higher binding energy. Its initial-state part is the change in the depth of the shell's Kohn–Sham level without a hole, and its final-state part is the rest, which is negative where the hole is better screened. Satellites, multiplets and vibrations are left out.", "method": "Plane-wave PAW DFT in VASP 6.6.1, in r²SCAN, RPBE and PBEsol, all on that one structure, with a cutoff of 450 eV, real-space projectors, Gaussian smearing of 0.15 eV, a shifted 3×3 mesh, and the Coulomb kernel cut off across the vacuum. The PAW files are Ru, O, C and H. Each energy is the difference of two self-consistent total energies, with and without the hole (ΔSCF). The hole is spherical and has no spin, and the rest of the core is frozen. The runs have no spin. The electron goes to the Fermi level. Our own classical correction, for a charge and its mirror image with the calculated dipole, takes out the repulsion of the hole's periodic images. Charges are Bader's, from critic2, and count the hole's own. They're only a rough guide to a shift, since a hole makes its atom's basin swell, and the border between two atoms of one element moves easily. So a species' gain of Bader electrons overstates what the hole draws from the slab, most of all where its atom is bonded to the surface. A bond here is a distance within about 0.4 Å of the sum of two covalent radii.", "scale": "The calculation gives only differences, so each functional is made to match one measured line of each element, which no shift depends on: C 1s at 290.84 eV in CH4 gas (as given by Wang and Chong, 2025); Ru 3d5/2 at 280 eV from the Fermi level in ruthenium (as given by the X-Ray Data Booklet).", "known_errors": "Our lab check was on faces of metals, clean and with atoms or small molecules. r²SCAN missed 19 measured shifts of the substrate's own top atoms by 0.07 eV on average, or 20% of their mean size (RPBE by 0.06 eV and PBEsol by 0.06 eV), and by 0.1 at most, and had the right sign in 15 of the 15 of 0.2 eV or more. It missed 34 binding energies by 0.20 eV on average, or 0.05% (RPBE by 0.26 eV and PBEsol by 0.27 eV), and by 0.7 at most. In a change of those from one species or surface to another it missed by 0.29 eV, or 23% of the changes' mean size. That met our own marks. On the molecules by which we chose the PAW files, r²SCAN's shifts differed on average from those of all-electron PySCF, whose whole core relaxes, by 0.05 eV for C (1%; 10 molecules; 0.03 eV in the final-state part alone) and 0.34 eV for Ru (5%; 3 molecules; 0.07 eV in the final-state part alone). In tests on Al, Cu or Ru, a line moved by 0.02 eV on average and 0.07 at most with the holes twice as far apart, at the same coverage (6 holes, in PBEsol); by 0.01 eV on average and 0.02 at most with a finer k-mesh (6 holes, in PBEsol); by 0.04 eV on average and 0.14 at most with a cutoff of 600 eV and exact projectors (6 holes, in r²SCAN). At the top of a tall species the holes' distance moved one by 0.11 eV. No thicker slab of a metal was tested. No shift of a surface species from a free molecule was checked against measurements, and such a one also has the error of the face's vacuum level. The lines are for this coverage, and include the field of the species in the other cells. In three PBEsol tests outside metals, a quarter of the coverage moved a line by 0.14 to 0.37 eV, or 14 to 27% of the species' change to the vacuum level. A line also depends on its structure: bonds 0.02 Å shorter moved one molecule's Hf 4f by 0.22 eV.", "substrate": {"about": "Its own lines are of a hole in a supercell of 96 atoms of the bulk crystal, at the slab's calculated lattice. The scales' crystals have lattices of their own, so even a pure metal's line can differ a little from the one that sets its scale.", "binding_energy_eV": {"Ru 3d5/2": {"r²SCAN": 279.99, "RPBE": 280.0, "PBEsol": 279.99}}, "clean_face's_work_function_eV": {"r²SCAN": 5.21, "RPBE": 5.02, "PBEsol": 5.3}, "work_function_with_the_species_in_r²SCAN_eV": 5.03}, "lines": [{"line": "C 1s", "atom": "C1", "which_is": "C in CH2, bonded to 2 H, and to 3 Ru of the surface", "atoms_like_it_with_itself": 1, "bond_lengths_ang": {"H": [1.09, 1.2], "surface Ru": [2.03, 2.04, 2.19]}, "height_over_the_clean_face's_outermost_heavy_atom_ang": 0.3, "binding_energy_eV": {"r²SCAN": 283.46, "RPBE": 283.58, "PBEsol": 283.71}, "shifts": [{"from": "free CH4's C bonded to 4 H", "eV": {"r²SCAN": -2.17, "RPBE": -2.24, "PBEsol": -1.83}, "initial-state_part_in_r²SCAN_eV": 2.68, "final-state_part_in_r²SCAN_eV": -4.85}], "in_r²SCAN": {"bader_charge_without_and_with_the_hole_e": [-0.44, -1.04], "species'_gain_of_bader_electrons_with_the_hole": 1.02, "correction_for_the_hole's_images_already_included_eV": 0.0}}, {"line": "Ru 3d5/2", "atom": "Ru2", "which_is": "surface Ru bonded to H and 9 Ru, and to C of the species", "atoms_like_it_with_itself": 1, "bond_lengths_ang": {"H": [1.83], "Ru": "2.58 to 2.72", "species C": [2.19]}, "height_over_the_clean_face's_outermost_heavy_atom_ang": -1.2, "binding_energy_eV": {"r²SCAN": 279.71, "RPBE": 279.73, "PBEsol": 279.74}, "shifts": [{"from": "the substrate's own line", "eV": {"r²SCAN": -0.29, "RPBE": -0.27, "PBEsol": -0.26}, "initial-state_part_in_r²SCAN_eV": -0.27, "final-state_part_in_r²SCAN_eV": -0.02}], "in_r²SCAN": {"bader_charge_without_and_with_the_hole_e": [0.11, -0.2], "correction_for_the_hole's_images_already_included_eV": 0.0}}, {"line": "Ru 3d5/2", "atom": "Ru3", "which_is": "surface Ru bonded to O and 9 Ru, and to C of the species", "atoms_like_it_with_itself": 2, "bond_lengths_ang": {"O": [2.04], "Ru": "2.60 to 2.84", "species C": [2.03]}, "height_over_the_clean_face's_outermost_heavy_atom_ang": -1.1, "binding_energy_eV": {"r²SCAN": 280.13, "RPBE": 280.12, "PBEsol": 280.12}, "shifts": [{"from": "the substrate's own line", "eV": {"r²SCAN": 0.14, "RPBE": 0.13, "PBEsol": 0.12}, "initial-state_part_in_r²SCAN_eV": 0.15, "final-state_part_in_r²SCAN_eV": -0.01}], "in_r²SCAN": {"bader_charge_without_and_with_the_hole_e": [0.34, 0.0], "correction_for_the_hole's_images_already_included_eV": 0.0}}], "agreement_of_the_functionals": {"shifts_whose_sign_they_agree_on": 3, "shifts_whose_sign_they_disagree_on": 0, "their_mean_span": "0.15 eV, or 17% of the shifts' mean size"}, "clean_face's_top_atoms'_binding_energies_in_r²SCAN_eV": ["Ru bonded to O and 9 Ru, 1.1 Å deep: 280.10", "Ru bonded to 9 Ru, 1.2 Å deep: 279.49", "Ru bonded to 12 Ru, 3.2 Å deep: 280.20"], "structure": {"about": "In Å, with z along the outward normal. The atoms with lines are numbered, and the rest of the species and the slab's nearest atoms follow.", "cell_ang": [[10.788, 0.0, 0.0], [-5.394, 9.343, 0.0], [0.0, 0.0, 19.0]], "atoms": ["C1 0.00 0.00 0.00", "Ru2 1.38 -0.80 -1.50", "Ru3 0.01 1.52 -1.35", "H -0.35 0.20 1.02", "H 1.01 -0.58 0.28", "Ru -1.31 -0.77 -1.35", "O 1.51 2.38 -0.26", "Ru 1.41 -2.39 -3.52", "Ru 2.78 -0.02 -3.52", "Ru 0.01 -0.01 -3.56", "Ru -2.58 1.49 -1.45", "Ru -1.29 2.27 -3.53", "Ru -1.28 3.85 -1.53", "Ru 0.13 -3.22 -1.44", "Ru 2.68 -3.19 -1.43", "Ru 2.85 1.49 -1.44", "Ru 4.10 -0.73 -1.43", "Ru 1.40 2.30 -3.59", "Ru 1.41 3.95 -1.44", "O -1.31 -2.49 -0.26", "O 4.11 -2.37 -0.31"]}, "run_times": ["the ground state of a slab in VASP, in PBEsol and then RPBE and then r²SCAN (71 atoms): 1,045 s on 16 vCPUs (Intel Xeon).", "a core hole of a slab in VASP, in PBEsol and then RPBE and then r²SCAN, 3 runs (71 atoms): 1,038 to 1,144 s each on 16 vCPUs (Intel Xeon)."]}